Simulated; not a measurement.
{"formula": "La13Sc3", "space_group": "Amm2", "property": "magnetic ground state among collinear orders", "method": {"name": "r²SCAN", "program": "dft", "known_error": "On metals with no moment on V to Ni or in an f shell in our tests, it told rightly whether a magnet has a net moment or is an antiferromagnet in 4 of 7, gave moments to 7 of 18 that have no magnetic order, and made weak magnets' moments several times too large. Its competing phases and elements may have used any of our builds. Put on one zero, their energies agreed within 0.13 meV per atom in nine of ten, but about one magnetic run in fifty ended in another state."}, "notes": ["The moments are spins alone, and a site's is that within a sphere whose radius is about 0.4 of its atom's shortest bond.", "A label such as La1 counts that element's sites, in the structure's order.", "r²SCAN can give a metal moments that are too large, or that the real one lacks, and can choose the wrong order."], "caution": "Some of these results are doubtful; see the notes after them.", "values": {"magnetic_order": "antiferromagnetic", "kind_of_order_is_decided_in_this_method": true, "net_moment_μB_per_formula_unit": 0.0, "site_moments_μB": {"La1": [0.17, -0.17], "La2": [0.11, -0.11], "La3": [0.17, -0.17], "La4": [0.4, -0.4], "La5": [0.26, -0.26, 0.13, -0.13], "La6": [0.18, -0.18, 0.1, -0.1], "La7": [0.18, -0.18, 0.11, -0.11], "Sc1": [0.12, -0.12], "Sc2": [0.05, -0.05]}, "list_of_orders": [{"order": "the ground state's order (spins opposed in none of the La4–La4 pairs at 3.70 Å and all of the La3–La7 pairs at 6.23 Å)", "energy_meV_per_magnetic_atom": -43}, {"order": "parallel spins (0.3 μB on Sc)", "energy_meV_per_magnetic_atom": -4.4}, {"order": "spins opposed in all of the Sc1–Sc2 pairs at 3.45 Å, none of the La4–La4 pairs at 3.70 Å, none of the Sc2–Sc2 pairs at 3.94 Å, none of the La4–Sc1 pairs at 6.97 Å and none of the Sc1–Sc1 pairs at 7.43 Å (0.3 μB on only 15% of the La and 0.3 μB on Sc)", "energy_meV_per_magnetic_atom": 0}]}, "structure": {"cell": {"a": 7.488, "b": 11.828, "c": 12.914}, "sites": [["La", "2a", 0, 0, 0], ["La", "2a", 0, 0, 0.4978], ["La", "2b", 0.5, 0, 0.0069], ["La", "4c", 0.2518, 0, 0.7429], ["La", "4d", 0, 0.228, 0.1753], ["La", "4e", 0.5, 0.2424, 0.1662], ["La", "8f", 0.2592, 0.2398, 0.4176], ["Sc", "2b", 0.5, 0, 0.4911], ["Sc", "4c", 0.2669, 0, 0.2593]], "relaxed_in": "r²SCAN", "starting_structure": "a calculated one from the Alexandria database"}, "ground_state": {"method": "r²SCAN", "program": "dft", "energy_above_hull_meV_per_atom": 53}, "notes_on_the_results": {"notes": ["By their coarse meshes of k-points, the list's energies can be several meV off.", "Spins are parallel out to 7.49 Å, and opposed in all of the La4–La5 pairs at 8.04 Å and in none at 8.36 Å. That leaves out the La atoms with smaller moments. The spins form (011) layers 1.8 to 6.9 Å apart, two up and two down.", "This is the lowest state found from 31 collinear starts. The list's distances and energies, per magnetic atom, are from rougher runs with fewer k-points, on the structure relaxed from parallel spins. With the two compared states relaxed and with the full k-points, this state lies 51 meV per magnetic atom below the state that parallel spins led to. Some spins of a parallel start turned over by themselves, so there is no relaxed parallel state to compare with. The list leaves out further states, from +2.1 up. The atoms that count as magnetic here are 23% of the La.", "In its magnetic order, a distortion shifts atoms by up to 0.03 Å, which is averaged out in the structure that is given."]}}